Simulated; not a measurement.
{"formula": "Mn2Pd8Te", "space_group": "C2/m", "property": "altermagnetism and spin splitting", "method": {"name": "r²SCAN", "program": "dft", "known_error": "Its classing of a given order agreed with a second analysis for all 137 antiferromagnets in our tests, so it is as sure as the calculated order and structure."}, "notes": ["In the calculated order, spins are opposed in all of the Mn–Mn pairs at 2.96 Å and in none at 4.08 Å. The real crystal's pattern can be another.", "The values leave out spin–orbit coupling.", "The remaining notes are on the crystal's structure and ground state.", "r²SCAN can give a metal moments that are too large, or that the real one lacks, and can choose the wrong order."], "structure": {"cell": {"a": 14.127, "b": 4.084, "c": 6.108, "beta": 103.78}, "sites": [["Mn", "4i", 0.2778, 0, 0.3517], ["Pd", "4i", 0.0965, 0, 0.4608], ["Pd", "4i", 0.1788, 0, 0.9178], ["Pd", "4i", 0.3473, 0, 0.7893], ["Pd", "4i", 0.4569, 0, 0.2679], ["Te", "2a", 0, 0, 0]], "relaxed_in": "r²SCAN", "starting_structure": "a calculated one from the Alexandria database"}, "values": {"is_altermagnet": false, "largest_spin_moment_within_a_sphere_μB": 4.13}, "ground_state": {"method": "r²SCAN", "program": "dft", "energy_above_hull_meV_per_atom": 39, "magnetic_order": "antiferromagnetic"}, "notes_on_the_results": {"notes": ["It isn't an altermagnet, since a translation takes one spin's atoms to the other's, which makes the two spins' bands the same at every k-point. None of the orders that were searched is one."]}}